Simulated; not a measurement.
{"formula": "AgRhF4", "space_group": "Cmmm", "property": "relaxed structure and formation energy", "method": {"name": "r²SCAN", "program": "dft", "known_error": "On oxides and halides in our tests, it missed measured formation enthalpies by 0.07 eV per atom and volumes by 1% on average. Its competing phases and elements may have used any of our builds. Put on one zero, their energies agreed within 0.13 meV per atom in nine of ten, but about one magnetic run in fifty ended in another state."}, "notes": ["A learned potential took the relaxation's first steps, and DFT finished it. No distortion of lower symmetry was looked for, except any that an order of spins or orbitals brings, so the crystal may be unstable against one.", "The hull is built from a list of measured and predicted phases of these elements, in the same method. Most of those were relaxed by a learned potential and then loosely by DFT, which in a few left the potential's cell as it was.", "In our tests the cohesive energies of 22 transition metals missed by 0.4 eV per atom on average, and a compound carries its elements' errors in proportion.", "A label such as F1 counts that element's sites, in the structure's order.", "The formation energy is relative to fcc Ag, fcc Rh and F₂ molecules.", "r²SCAN puts Cu's and Ag's filled d levels too high, so such a compound's gap is typically 1 to 2 eV too narrow, and can close."], "structure": {"cell": {"a": 7.465, "b": 7.607, "c": 3.11}, "sites": [["Ag", "2a", 0, 0, 0], ["Rh", "2c", 0.5, 0, 0.5], ["F", "4h", 0.2357, 0, 0.5], ["F", "4i", 0, 0.3319, 0]], "relaxed_in": "r²SCAN", "before_relaxation": {"source": "a calculated one, made by putting other elements into a structure from the Materials Project or the Crystallography Open Database and relaxing it with the learned potential PET-OMat", "space_group": "Cmmm", "cell": {"a": 7.488, "b": 7.909, "c": 3.173}, "sites": [["Ag", "2a", 0, 0, 0], ["Rh", "2c", 0.5, 0, 0.5], ["F", "4h", 0.2331, 0, 0.5], ["F", "4i", 0, 0.3384, 0]]}}, "values": {"formation_energy_eV_per_atom": -1.564, "energy_above_hull_meV_per_atom": 54, "cohesive_energy_eV_per_atom": 3.53, "band_gap_eV": 1.15, "gap_is_direct": false, "least_direct_gap_eV": 1.28, "density_g_per_cm3": 5.39, "volume_Å3_per_atom": 14.72, "magnetic_order": "none", "dimensions_of_bonding": 3, "is_polar": false, "nearest_neighbours_Å": {"Rh–F": 1.97, "Ag–F": 2.35}, "neighbours": {"Ag": "6 F (4 at 2.35 and 2 at 2.52 Å) and 2 Ag at 3.11 Å [AgF₆ octahedron, angles 83 to 97°]", "Rh": "6 F (2 at 1.97 and 4 at 2.01 Å) [RhF₆ octahedron, angles 79 to 101°]", "F1": "1 Rh at 1.97 Å and 2 Ag at 2.35 Å", "F2": "2 Rh at 2.01 Å (101° apart) and 1 Ag at 2.52 Å"}, "shortest_distances_of_other_pairs_Å": {"Rh–Rh": 3.11}, "lowest_mixture_of_other_formulas": [{"formula": "Ag3RhF6", "space_group": "P2_1/c", "share_of_atoms": 0.556, "formation_energy_eV_per_atom": -1.463, "structure_is_by_analogy": true}, {"formula": "RhF3", "space_group": "R-3c", "share_of_atoms": 0.444, "formation_energy_eV_per_atom": -1.811, "structure_is_from": "the Materials Project"}], "energy_above_that_mixture_meV_per_atom": 54}, "notes_on_the_results": {"notes": ["Through its 6 F, Ag shares edges with 2 Ag, and corners with 8 Rh. Through its 6 F, Rh shares edges with 2 Rh, and corners with 8 Ag.", "Another structure of this formula, one built by analogy with a form of LiCoF₄, in space group P2_1/c, lies 49 meV per atom below the crystal. That structure has a formation energy of −1.613 eV per atom and 13.1 Å³ per atom, and is listed with 12 atoms in its primitive cell. On its own mesh of k-points, that structure's gap is 0.8 eV in r²SCAN (a full calculation, which looks between those k-points, may find it up to 1 eV narrower, or closed).", "No lower state came from starting with parallel or opposed spins.", "The band gap is indirect, from Γ to the zone-boundary point k = (0, 1, 0.5). The least direct gap lies at the zone-boundary point k = (0, 1, 0). Here k is in the reciprocal axes of the conventional cell."]}, "run_times": {"relaxation_and_ground_state": ["r²SCAN single point, 3 runs: from 6 s (6 atoms, 64 k-points, light settings) to 11 s (12 atoms, 32 k-points, spin-polarised, light settings) on 4 vCPUs (Intel Xeon), summing to 25 s.", "r²SCAN relaxation, 2 runs (6 atoms): 12 s (90 k-points, 7 steps) and 21 s (400 k-points, 4 steps) on 4 vCPUs (Intel Xeon).", "r²SCAN single point with band energies, 2 runs (6 atoms, 90 k-points): 4 s (bands at 19 k-points) and 11 s (bands at 122 k-points) on 4 vCPUs (AMD EPYC).", "Together these used 4.9 vCPU-minutes."]}}